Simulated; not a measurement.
{"formula": "La2Ga3Al2", "space_group": "Cmcm", "property": "plasma frequency and Fermi velocity", "method": {"name": "r²SCAN", "program": "The DFT code and BoltzTraP2 26.3.1", "known_error": "In our tests on 28 metals, its plasma frequencies missed the measured ones by 13% in the median and were mostly too high, most of all in the magnets Fe and FeSn, at 1.7 and 2.6 times the measured."}, "notes": ["BoltzTraP2 interpolated the bands from 808 irreducible k-points. The sums over the Fermi surface are at 300 K, without spin–orbit coupling. The plasma frequency is Drude's, unscreened. All electrons are taken to have one mean free path λ, which isn't calculated. Correlations that make electrons heavier are left out."], "values": {"plasma_frequency_eV": 3.03, "rms_fermi_velocity_1e5_m_per_s": 4.56, "resistivity_times_mean_free_path_1e-16_ohm_m2": 26.2, "lowest_plasma_frequency_eV": 2.72, "highest_plasma_frequency_eV": 3.47, "resistivity_times_mean_free_path_along_best_axis_1e-16_ohm_m2": 19.5, "resistivity_times_mean_free_path_along_worst_axis_1e-16_ohm_m2": 37.4}, "structure": {"cell": {"a": 4.483, "b": 19.412, "c": 7.274}, "sites": [["La", "4c", 0, 0.0528, 0.25], ["La", "4c", 0, 0.8381, 0.25], ["Ga", "4c", 0, 0.2202, 0.25], ["Ga", "8f", 0, 0.4437, 0.0791], ["Al", "8f", 0, 0.3269, 0.5698]], "relaxed_in": "r²SCAN", "starting_structure": "a calculated one from the Alexandria database"}, "ground_state": {"method": "r²SCAN", "program": "dft", "energy_above_hull_meV_per_atom": 91, "magnetic_order": "none"}, "notes_on_the_results": {"notes": ["The plasma frequency is 3.47 eV along c, 2.83 along a and 2.72 along b, with a root mean square of 3.03. On their own k-mesh, these sums have 0.38 states per eV and atom at the Fermi level.", "The resistivity times λ is 19.5 × 10⁻¹⁶ Ω m² along c, 27.5 along a and 37.4 along b, with a harmonic mean of 26.2."]}, "run_times": {"this_property": ["r²SCAN single point with band energies, 7 runs (14 atoms, 162 k-points): from 14 s (bands at 51 k-points) to 1.9 min (bands at 808 k-points) on 16 vCPUs, summing to 4.1 min.", "BoltzTraP2, band interpolation and Boltzmann transport, 4 runs (14 atoms, 7 bands): from 2 s (51 irreducible k-points) to 5 s (808 irreducible k-points) on 4 vCPUs (AMD EPYC), summing to 12 s.", "Together these used 66 vCPU-minutes."]}}